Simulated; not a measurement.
{"series": "on α-cristobalite SiO₂(101) with 4.9 single silanols per nm²: SiCl₄ loses one Cl after another, the first as it arrives from the gas", "what_changes": "the number of ligands already lost", "about": "These values are gathered from the members' own records, and the series may have further members that aren't given here. A pair of members is compared in the methods that have both. The methods disagree on it if two put it in opposite orders, each by more than any stated margin, and it's otherwise too close to tell if one is within that margin. Signs are counted likewise. A percentage is null where the mean size is within the margin. Agreement between methods doesn't show that they're right.", "quantities": [{"quantity": "the barrier from the lowest earlier minimum on the surface to the saddle, in eV", "methods_and_checks": ["Plane-wave PAW DFT on slabs in the DFT code, with no zero-point terms. A learned potential proposed the structures, r²SCAN+rVV10 converged them, and any other method is a single point on those. This sort of step missed our check against measurements. Against 4 measured apparent activation energies, of silanes with silica's OH and of water with Al–CH₃, with zero-point terms added, r²SCAN+rVV10 was off by 0.27 eV on average (31% of their mean size), and too low in 2. On the same structures the error was 0.26 eV (30%) in HSE06-D3(BJ), 0.28 eV (33%) in rev-vdW-DF2, 0.48 eV (56%) in RPBE. Of 5 differences over 0.3 eV between those cases, r²SCAN+rVV10 had the right sign in 3, and was off by 0.45 eV (55%) on average. One reference was measured in supercritical CO₂, and one is our slope through two measured rates. No barrier of a metal precursor, or on a nitride, was checked. As a rough test of energies, one molecule's ligand exchanges in r²SCAN+rVV10 released this share of a whole cycle's measured heat, which includes the film's condensation: 72% for Al₂O₃. RPBE has no dispersion term, so can put a state that dispersion binds, as it does a large adsorbed molecule, far too high. The methods' agreement is therefore also counted without it. A value “on a cluster” is a hybrid's on the slab, corrected to the named method on a cluster that is cut from it, and so isn't independent of that hybrid's."], "members": [{"member": "0", "r²SCAN+rVV10": 0.86, "CCSD(T) on a cluster": 0.99, "HSE06-D3(BJ)": 0.87, "rev-vdW-DF2": 0.86, "RPBE": 1.13, "ωB97M-V": 0.92}, {"member": "1", "r²SCAN+rVV10": 1.43, "CCSD(T) on a cluster": 1.57, "HSE06-D3(BJ)": 1.5, "rev-vdW-DF2": 1.37, "RPBE": 1.65, "ωB97M-V": 1.52}], "agreement": {"margin": 0.03, "all methods but CCSD(T) on a cluster and RPBE": {"on_each_member's_sign": {"agree": 2, "disagree": 0}, "on_each_pair's_order": {"agree": 1, "disagree": 0}}, "all methods": {"on_each_member's_sign": {"agree": 2, "disagree": 0}, "on_each_pair's_order": {"agree": 1, "disagree": 0}}, "HSE06-D3(BJ) against r²SCAN+rVV10": {"on_each_member's_sign": {"agree": 2, "disagree": 0}, "on_each_pair's_order": {"agree": 1, "disagree": 0}, "mean_difference": 0.04, "mean_absolute_difference_as_percent_of_the_mean_size": 3.5, "mean_absolute_difference_in_changes_between_members_as_percent_of_their_mean_size": 10.5}, "rev-vdW-DF2 against r²SCAN+rVV10": {"on_each_member's_sign": {"agree": 2, "disagree": 0}, "on_each_pair's_order": {"agree": 1, "disagree": 0}, "mean_difference": -0.03, "mean_absolute_difference_as_percent_of_the_mean_size": 2.6, "mean_absolute_difference_in_changes_between_members_as_percent_of_their_mean_size": 10.5}, "ωB97M-V against r²SCAN+rVV10": {"on_each_member's_sign": {"agree": 2, "disagree": 0}, "on_each_pair's_order": {"agree": 1, "disagree": 0}, "mean_difference": 0.075, "mean_absolute_difference_as_percent_of_the_mean_size": 6.6, "mean_absolute_difference_in_changes_between_members_as_percent_of_their_mean_size": 5.3}, "CCSD(T) on a cluster against r²SCAN+rVV10": {"on_each_member's_sign": {"agree": 2, "disagree": 0}, "on_each_pair's_order": {"agree": 1, "disagree": 0}, "mean_difference": 0.135, "mean_absolute_difference_as_percent_of_the_mean_size": 11.8, "mean_absolute_difference_in_changes_between_members_as_percent_of_their_mean_size": 1.8}, "RPBE against r²SCAN+rVV10": {"on_each_member's_sign": {"agree": 2, "disagree": 0}, "on_each_pair's_order": {"agree": 1, "disagree": 0}, "mean_difference": 0.245, "mean_absolute_difference_as_percent_of_the_mean_size": 21.4, "mean_absolute_difference_in_changes_between_members_as_percent_of_their_mean_size": 8.8}}}, {"quantity": "the largest rise on the whole way from the reactants to the products, any desorption included, in eV", "methods_and_checks": ["Plane-wave PAW DFT on slabs in the DFT code, with no zero-point terms. A learned potential proposed the structures, r²SCAN+rVV10 converged them, and any other method is a single point on those. This sort of step missed our check against measurements. Against 4 measured apparent activation energies, of silanes with silica's OH and of water with Al–CH₃, with zero-point terms added, r²SCAN+rVV10 was off by 0.27 eV on average (31% of their mean size), and too low in 2. On the same structures the error was 0.26 eV (30%) in HSE06-D3(BJ), 0.28 eV (33%) in rev-vdW-DF2, 0.48 eV (56%) in RPBE. Of 5 differences over 0.3 eV between those cases, r²SCAN+rVV10 had the right sign in 3, and was off by 0.45 eV (55%) on average. One reference was measured in supercritical CO₂, and one is our slope through two measured rates. No barrier of a metal precursor, or on a nitride, was checked. As a rough test of energies, one molecule's ligand exchanges in r²SCAN+rVV10 released this share of a whole cycle's measured heat, which includes the film's condensation: 72% for Al₂O₃. RPBE has no dispersion term, so can put a state that dispersion binds, as it does a large adsorbed molecule, far too high. The methods' agreement is therefore also counted without it. A value “on a cluster” is a hybrid's on the slab, corrected to the named method on a cluster that is cut from it, and so isn't independent of that hybrid's."], "members": [{"member": "0", "r²SCAN+rVV10": 0.86, "CCSD(T) on a cluster": 0.99, "HSE06-D3(BJ)": 0.87, "rev-vdW-DF2": 0.86, "RPBE": 1.38, "ωB97M-V": 0.92}, {"member": "1", "r²SCAN+rVV10": 1.43, "CCSD(T) on a cluster": 1.57, "HSE06-D3(BJ)": 1.5, "rev-vdW-DF2": 1.37, "RPBE": 1.65, "ωB97M-V": 1.52}], "agreement": {"margin": 0.03, "all methods but CCSD(T) on a cluster and RPBE": {"on_each_member's_sign": {"agree": 2, "disagree": 0}, "on_each_pair's_order": {"agree": 1, "disagree": 0}}, "all methods": {"on_each_member's_sign": {"agree": 2, "disagree": 0}, "on_each_pair's_order": {"agree": 1, "disagree": 0}}, "HSE06-D3(BJ) against r²SCAN+rVV10": {"on_each_member's_sign": {"agree": 2, "disagree": 0}, "on_each_pair's_order": {"agree": 1, "disagree": 0}, "mean_difference": 0.04, "mean_absolute_difference_as_percent_of_the_mean_size": 3.5, "mean_absolute_difference_in_changes_between_members_as_percent_of_their_mean_size": 10.5}, "rev-vdW-DF2 against r²SCAN+rVV10": {"on_each_member's_sign": {"agree": 2, "disagree": 0}, "on_each_pair's_order": {"agree": 1, "disagree": 0}, "mean_difference": -0.03, "mean_absolute_difference_as_percent_of_the_mean_size": 2.6, "mean_absolute_difference_in_changes_between_members_as_percent_of_their_mean_size": 10.5}, "ωB97M-V against r²SCAN+rVV10": {"on_each_member's_sign": {"agree": 2, "disagree": 0}, "on_each_pair's_order": {"agree": 1, "disagree": 0}, "mean_difference": 0.075, "mean_absolute_difference_as_percent_of_the_mean_size": 6.6, "mean_absolute_difference_in_changes_between_members_as_percent_of_their_mean_size": 5.3}, "CCSD(T) on a cluster against r²SCAN+rVV10": {"on_each_member's_sign": {"agree": 2, "disagree": 0}, "on_each_pair's_order": {"agree": 1, "disagree": 0}, "mean_difference": 0.135, "mean_absolute_difference_as_percent_of_the_mean_size": 11.8, "mean_absolute_difference_in_changes_between_members_as_percent_of_their_mean_size": 1.8}, "RPBE against r²SCAN+rVV10": {"on_each_member's_sign": {"agree": 2, "disagree": 0}, "on_each_pair's_order": {"agree": 1, "disagree": 0}, "mean_difference": 0.37, "mean_absolute_difference_as_percent_of_the_mean_size": 32.3, "mean_absolute_difference_in_changes_between_members_as_percent_of_their_mean_size": 52.6}}}, {"quantity": "the reaction energy, in eV", "methods_and_checks": ["Plane-wave PAW DFT on slabs in the DFT code, with no zero-point terms. A learned potential proposed the structures, r²SCAN+rVV10 converged them, and any other method is a single point on those. This sort of step missed our check against measurements. Against 4 measured apparent activation energies, of silanes with silica's OH and of water with Al–CH₃, with zero-point terms added, r²SCAN+rVV10 was off by 0.27 eV on average (31% of their mean size), and too low in 2. On the same structures the error was 0.26 eV (30%) in HSE06-D3(BJ), 0.28 eV (33%) in rev-vdW-DF2, 0.48 eV (56%) in RPBE. Of 5 differences over 0.3 eV between those cases, r²SCAN+rVV10 had the right sign in 3, and was off by 0.45 eV (55%) on average. One reference was measured in supercritical CO₂, and one is our slope through two measured rates. No barrier of a metal precursor, or on a nitride, was checked. As a rough test of energies, one molecule's ligand exchanges in r²SCAN+rVV10 released this share of a whole cycle's measured heat, which includes the film's condensation: 72% for Al₂O₃. RPBE has no dispersion term, so can put a state that dispersion binds, as it does a large adsorbed molecule, far too high. The methods' agreement is therefore also counted without it. A value “on a cluster” is a hybrid's on the slab, corrected to the named method on a cluster that is cut from it, and so isn't independent of that hybrid's."], "members": [{"member": "0", "r²SCAN+rVV10": -0.48, "CCSD(T) on a cluster": -0.59, "HSE06-D3(BJ)": -0.56, "rev-vdW-DF2": -0.41, "RPBE": -0.06, "ωB97M-V": -0.52}, {"member": "1", "r²SCAN+rVV10": 0.29, "CCSD(T) on a cluster": 0.2, "HSE06-D3(BJ)": 0.33, "rev-vdW-DF2": 0.26, "RPBE": 0.11, "ωB97M-V": 0.26}], "agreement": {"margin": 0.03, "all methods but CCSD(T) on a cluster and RPBE": {"on_each_member's_sign": {"agree": 2, "disagree": 0}, "on_each_pair's_order": {"agree": 1, "disagree": 0}}, "all methods": {"on_each_member's_sign": {"agree": 2, "disagree": 0}, "on_each_pair's_order": {"agree": 1, "disagree": 0}}, "HSE06-D3(BJ) against r²SCAN+rVV10": {"on_each_member's_sign": {"agree": 2, "disagree": 0}, "on_each_pair's_order": {"agree": 1, "disagree": 0}, "mean_difference": -0.02, "mean_absolute_difference_as_percent_of_the_mean_size": 15.6, "mean_absolute_difference_in_changes_between_members_as_percent_of_their_mean_size": 15.6}, "rev-vdW-DF2 against r²SCAN+rVV10": {"on_each_member's_sign": {"agree": 2, "disagree": 0}, "on_each_pair's_order": {"agree": 1, "disagree": 0}, "mean_difference": 0.02, "mean_absolute_difference_as_percent_of_the_mean_size": 13.0, "mean_absolute_difference_in_changes_between_members_as_percent_of_their_mean_size": 13.0}, "ωB97M-V against r²SCAN+rVV10": {"on_each_member's_sign": {"agree": 2, "disagree": 0}, "on_each_pair's_order": {"agree": 1, "disagree": 0}, "mean_difference": -0.035, "mean_absolute_difference_as_percent_of_the_mean_size": 9.1, "mean_absolute_difference_in_changes_between_members_as_percent_of_their_mean_size": 1.3}, "CCSD(T) on a cluster against r²SCAN+rVV10": {"on_each_member's_sign": {"agree": 2, "disagree": 0}, "on_each_pair's_order": {"agree": 1, "disagree": 0}, "mean_difference": -0.1, "mean_absolute_difference_as_percent_of_the_mean_size": 26.0, "mean_absolute_difference_in_changes_between_members_as_percent_of_their_mean_size": 2.6}, "RPBE against r²SCAN+rVV10": {"on_each_member's_sign": {"agree": 2, "disagree": 0}, "on_each_pair's_order": {"agree": 1, "disagree": 0}, "mean_difference": 0.12, "mean_absolute_difference_as_percent_of_the_mean_size": 77.9, "mean_absolute_difference_in_changes_between_members_as_percent_of_their_mean_size": 77.9}}}]}